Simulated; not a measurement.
{"material": "Ga(010) on Sr-ended SrVO₃(001) (cubic perovskite structure)", "family": "metal films on metallic oxides", "design": {"metal": "Ga(010)", "substrate": "SrVO3(001):Sr"}, "interface": "Ga(010) on Sr-ended SrVO₃(001) (cubic perovskite structure)", "metal_structure": "α-gallium", "model": "A clean film on a clean face, at 0 K. It is strained to a common cell with at least six of its atoms to a layer, and never to a smaller one or a multiple of that, even where the two lattices match, so it usually meets the face at many different sites. The work of adhesion is the work to part them, or twice the metal's surface energy if that is less. The contact angle follows from it by the Young–Dupré equation.", "method": "r²SCAN+rVV10 with PAW, in the DFT code. The learned potential PET-MAD searched for the face's reconstruction and the film's placing, and DFT relaxed the lowest that it found, with the ceramic's lower half held and the film's outer layers rigid. There is no dipole correction. Each material's crystal, the ceramic's surface energy and the metal's were calculated once beforehand, and aren't among this design's timed runs. The crystals are from the DFT code, and a surface energy whose method isn't given above is from the DFT code.", "check_against_measurements": {"summary": "No measurement of wetting was found for these crystals, so the values are unchecked. On insulating oxides and halides, the same method's changes were 0.73 J/m² off, against 0.84 for predicting none.", "properties": {}}, "known_limit": "The work to part is the strained film's, while the metal's surface energy is the unstrained one. The contact angle, the cap on the work of adhesion and any interface energy therefore mix the two, and may be biased where the strain changes the film's area by over 5%, as it does in this cell. The size of that bias wasn't calculated. There is no Hubbard U, and no spin unless the metal is a magnet, so the oxide's metal ions at the cut face may be poorly described.", "warnings": ["This face's ending names its highest atoms, or an ionic crystal's highest cation, which needn't make up its whole outer plane."], "caution": "Some of these results are doubtful; see the notes after them.", "work_of_adhesion_J_per_m2": 0.86, "work_to_part_J_per_m2": 0.86, "work_to_part_before_sides_relax_J_per_m2": 1.13, "work_to_part_by_PET_MAD_J_per_m2": 0.64, "given_back_as_sides_relax_J_per_m2": {"film": 0.03, "ceramic": 0.24}, "contact_angle_degrees": null, "metal_surface_energy_J_per_m2": 1.32, "ceramic_surface_energy_mean_of_both_faces_J_per_m2": 1.51, "first_layer_above_highest_ceramic_atom_angstrom": 3.13, "first_layer_to_nearest_ceramic_atom": {"Ga–Sr": {"least_angstrom": 3.35, "mean_angstrom": 3.6, "film_atoms": 8, "film_atoms_near_the_least": 6, "near_means_within_angstrom": 0.35}, "Ga–O": {"least_angstrom": 3.15, "mean_angstrom": 3.5, "film_atoms": 8, "film_atoms_near_the_least": 4, "near_means_within_angstrom": 0.35}, "Ga–V": {"least_angstrom": 4.89, "mean_angstrom": 5.2, "film_atoms": 8, "film_atoms_near_the_least": 4, "near_means_within_angstrom": 0.35}}, "in_the_top_angstrom_of_a_cell_of_the_bare_face": "1 O and 1 Sr", "area_angstrom2": 72.9, "film_principal_strains": [-0.0431, -0.0495], "angle_as_laid_between_film_shortest_in_plane_bond_and_face_shortest_repeat_degrees": 6.9, "k_mesh": [3, 3, 1], "crystals": ["SrVO₃ is indexed in Pm-3m, with a = 3.818 Å, as DFT relaxed it. It started from the Crystallography Open Database's entry 1512117, which PET-MAD relaxed first.", "Ga is indexed in Cmce, with a = 4.461 Å, b = 7.564 Å, c = 4.491 Å, as DFT relaxed it."], "structure_relaxed_by_PET_MAD": {"cell_angstrom": [[3.818, 7.636, 0.0], [-7.636, 3.818, 0.0], [0.0, 0.0, 33.237]], "elements": ["Sr", "Sr", "Sr", "Sr", "Sr", "O", "O", "O", "O", "O", "V", "V", "V", "V", "V", "O", "O", "O", "O", "O", "O", "O", "O", "O", "O", "Sr", "Sr", "Sr", "Sr", "Sr", "O", "O", "O", "O", "O", "V", "V", "V", "V", "V", "O", "O", "O", "O", "O", "O", "O", "O", "O", "O", "Sr", "Sr", "Sr", "Sr", "Sr", "O", "O", "O", "O", "O", "V", "V", "V", "V", "V", "O", "O", "O", "O", "O", "O", "O", "O", "O", "O", "Ga", "Ga", "Ga", "Ga", "Ga", "Ga", "Ga", "Ga", "Ga", "Ga", "Ga", "Ga", "Ga", "Ga", "Ga", "Ga", "Ga", "Ga", "Ga", "Ga", "Ga", "Ga", "Ga", "Ga", "Ga", "Ga", "Ga", "Ga", "Ga", "Ga", "Ga", "Ga", "Ga", "Ga", "Ga", "Ga", "Ga", "Ga", "Ga", "Ga", "Ga", "Ga", "Ga", "Ga", "Ga", "Ga", "Ga", "Ga"], "positions_angstrom": [[-3.827, 3.829, 15.07], [-3.821, 7.629, 15.042], [-3.836, 11.46, 15.052], [0.012, 3.818, 15.034], [0.001, 7.641, 15.072], [-1.896, 1.905, 14.995], [-1.909, 5.722, 14.996], [-1.913, 9.556, 15.005], [-5.73, 5.745, 14.988], [1.903, 5.712, 14.991], [-1.915, 1.913, 13.189], [-1.908, 5.728, 13.189], [-1.91, 9.548, 13.192], [-5.729, 5.725, 13.185], [1.906, 5.73, 13.184], [-0.0, 9.547, 13.151], [-3.817, 5.724, 13.14], [-3.818, 9.548, 13.142], [0.0, 1.906, 13.135], [-0.0, 5.728, 13.136], [-1.909, 3.818, 13.141], [-1.91, 7.638, 13.148], [-5.725, 3.82, 13.145], [-5.726, 7.636, 13.127], [1.904, 7.635, 13.143], [-3.819, 3.818, 11.215], [-3.818, 7.636, 11.214], [-0.002, 0.0, 11.214], [-0.002, 3.818, 11.213], [-0.002, 7.637, 11.216], [-1.912, 1.908, 11.227], [-1.91, 5.729, 11.226], [-1.907, 9.546, 11.229], [-5.725, 5.724, 11.224], [1.91, 5.73, 11.224], [-1.909, 1.909, 9.314], [-1.909, 5.727, 9.314], [-1.909, 9.545, 9.314], [-5.727, 5.727, 9.314], [1.909, 5.727, 9.314], [-3.818, 1.909, 9.314], [-3.818, 5.727, 9.314], [-3.818, 9.545, 9.314], [0.0, 1.909, 9.314], [0.0, 5.727, 9.314], [-1.909, 3.818, 9.314], [-1.909, 7.636, 9.314], [-5.727, 3.818, 9.314], [1.909, 3.818, 9.314], [1.909, 7.636, 9.314], [-3.815, 3.817, 7.322], [-3.815, 7.635, 7.322], [-7.633, 3.817, 7.322], [0.003, 3.817, 7.322], [0.003, 7.635, 7.322], [-1.907, 1.906, 7.396], [-1.907, 5.724, 7.396], [-1.907, 9.542, 7.396], [-5.725, 5.724, 7.396], [1.91, 5.724, 7.396], [-1.907, 1.912, 5.61], [-1.907, 5.73, 5.61], [-1.907, 9.548, 5.61], [-5.725, 5.73, 5.61], [1.911, 5.73, 5.61], [-3.812, 1.912, 5.5], [-3.812, 5.73, 5.5], [-3.812, 9.548, 5.5], [0.006, 1.912, 5.5], [0.006, 5.73, 5.5], [-1.897, 3.811, 5.5], [-1.897, 7.629, 5.5], [-5.715, 3.811, 5.5], [-5.715, 7.629, 5.5], [1.92, 7.629, 5.5], [-1.836, 9.143, 18.178], [-5.915, 10.712, 18.216], [-3.902, 5.563, 18.238], [-7.942, 6.968, 18.387], [-4.502, 8.278, 18.386], [-8.611, 9.727, 18.172], [-2.623, 12.08, 18.23], [-6.659, 13.52, 18.232], [-0.086, 7.948, 20.079], [-3.669, 10.191, 20.063], [-2.154, 4.282, 20.086], [-5.798, 6.36, 20.076], [-2.656, 7.142, 20.102], [-6.709, 8.862, 20.062], [-0.819, 10.943, 20.059], [-4.781, 12.598, 20.073], [-3.186, 7.266, 22.53], [-7.004, 9.175, 22.53], [-1.278, 11.084, 22.53], [-5.095, 12.992, 22.53], [-3.492, 9.804, 22.53], [-7.31, 11.714, 22.53], [-5.401, 5.987, 22.53], [-9.218, 7.896, 22.53], [-1.278, 6.311, 23.955], [-5.095, 8.22, 23.955], [0.631, 10.129, 23.955], [-3.186, 12.038, 23.955], [-1.583, 8.85, 23.955], [-5.401, 10.759, 23.955], [-3.492, 5.032, 23.955], [-7.31, 6.941, 23.955], [-2.232, 9.175, 26.312], [-6.05, 11.084, 26.312], [-4.141, 5.357, 26.312], [-7.959, 7.266, 26.312], [-4.446, 7.896, 26.312], [-8.264, 9.805, 26.312], [-2.537, 11.714, 26.312], [-6.355, 13.622, 26.312], [-0.323, 8.22, 27.737], [-4.141, 10.129, 27.737], [-2.232, 4.402, 27.737], [-6.05, 6.311, 27.737], [-2.537, 6.941, 27.737], [-6.355, 8.85, 27.737], [-0.628, 10.759, 27.737], [-4.446, 12.668, 27.737]]}, "structure_relaxed_by_DFT": {"cell_angstrom": [[3.818, 7.636, 0.0], [-7.636, 3.818, 0.0], [0.0, 0.0, 33.237]], "elements": ["Sr", "Sr", "Sr", "Sr", "Sr", "O", "O", "O", "O", "O", "V", "V", "V", "V", "V", "O", "O", "O", "O", "O", "O", "O", "O", "O", "O", "Sr", "Sr", "Sr", "Sr", "Sr", "O", "O", "O", "O", "O", "V", "V", "V", "V", "V", "O", "O", "O", "O", "O", "O", "O", "O", "O", "O", "Sr", "Sr", "Sr", "Sr", "Sr", "O", "O", "O", "O", "O", "V", "V", "V", "V", "V", "O", "O", "O", "O", "O", "O", "O", "O", "O", "O", "Ga", "Ga", "Ga", "Ga", "Ga", "Ga", "Ga", "Ga", "Ga", "Ga", "Ga", "Ga", "Ga", "Ga", "Ga", "Ga", "Ga", "Ga", "Ga", "Ga", "Ga", "Ga", "Ga", "Ga", "Ga", "Ga", "Ga", "Ga", "Ga", "Ga", "Ga", "Ga", "Ga", "Ga", "Ga", "Ga", "Ga", "Ga", "Ga", "Ga", "Ga", "Ga", "Ga", "Ga", "Ga", "Ga", "Ga", "Ga"], "positions_angstrom": [[-3.828, 3.827, 15.046], [-3.814, 7.632, 15.014], [-3.834, 11.452, 14.995], [0.007, 3.812, 14.992], [0.009, 7.638, 15.033], [-1.918, 1.911, 14.97], [-1.926, 5.718, 14.967], [-1.905, 9.567, 14.977], [-5.73, 5.759, 14.962], [1.906, 5.689, 14.968], [-1.917, 1.915, 13.17], [-1.908, 5.726, 13.168], [-1.906, 9.543, 13.169], [-5.724, 5.725, 13.166], [1.908, 5.723, 13.164], [-0.003, 9.546, 13.125], [-3.821, 5.726, 13.121], [-3.818, 9.545, 13.127], [-0.004, 1.907, 13.123], [-0.002, 5.727, 13.127], [-1.912, 3.818, 13.123], [-1.908, 7.638, 13.137], [-5.726, 3.823, 13.13], [-5.727, 7.635, 13.1], [1.903, 7.632, 13.136], [-3.82, 3.819, 11.208], [-3.819, 7.636, 11.207], [-0.001, 0.002, 11.207], [-0.0, 3.815, 11.205], [0.0, 7.636, 11.208], [-1.912, 1.906, 11.223], [-1.909, 5.73, 11.223], [-1.909, 9.546, 11.226], [-5.729, 5.722, 11.218], [1.908, 5.732, 11.221], [-1.909, 1.909, 9.314], [-1.909, 5.727, 9.314], [-1.909, 9.545, 9.314], [-5.727, 5.727, 9.314], [1.909, 5.727, 9.314], [-3.818, 1.909, 9.314], [-3.818, 5.727, 9.314], [-3.818, 9.545, 9.314], [0.0, 1.909, 9.314], [0.0, 5.727, 9.314], [-1.909, 3.818, 9.314], [-1.909, 7.636, 9.314], [-5.727, 3.818, 9.314], [1.909, 3.818, 9.314], [1.909, 7.636, 9.314], [-3.815, 3.817, 7.322], [-3.815, 7.635, 7.322], [-7.633, 3.817, 7.322], [0.003, 3.817, 7.322], [0.003, 7.635, 7.322], [-1.907, 1.906, 7.396], [-1.907, 5.724, 7.396], [-1.907, 9.542, 7.396], [-5.725, 5.724, 7.396], [1.91, 5.724, 7.396], [-1.907, 1.912, 5.61], [-1.907, 5.73, 5.61], [-1.907, 9.548, 5.61], [-5.725, 5.73, 5.61], [1.911, 5.73, 5.61], [-3.812, 1.912, 5.5], [-3.812, 5.73, 5.5], [-3.812, 9.548, 5.5], [0.006, 1.912, 5.5], [0.006, 5.73, 5.5], [-1.897, 3.811, 5.5], [-1.897, 7.629, 5.5], [-5.715, 3.811, 5.5], [-5.715, 7.629, 5.5], [1.92, 7.629, 5.5], [-1.716, 8.953, 18.147], [-5.7, 10.641, 18.024], [-3.877, 5.665, 18.093], [-8.105, 6.913, 18.3], [-4.374, 8.271, 18.438], [-8.616, 9.622, 17.967], [-2.755, 12.243, 18.068], [-6.735, 13.511, 18.366], [0.105, 7.608, 20.011], [-3.421, 10.235, 20.005], [-2.194, 4.316, 20.067], [-5.794, 6.381, 20.039], [-2.508, 7.062, 20.105], [-6.778, 8.795, 19.978], [-0.916, 11.24, 19.946], [-4.837, 12.486, 20.068], [-3.165, 7.269, 22.492], [-6.983, 9.178, 22.492], [-1.256, 11.087, 22.492], [-5.074, 12.996, 22.492], [-3.47, 9.808, 22.492], [-7.288, 11.717, 22.492], [-5.379, 5.99, 22.492], [-9.197, 7.899, 22.492], [-1.256, 6.315, 23.917], [-5.074, 8.224, 23.917], [0.653, 10.133, 23.917], [-3.165, 12.042, 23.917], [-1.562, 8.854, 23.917], [-5.379, 10.762, 23.917], [-3.47, 5.036, 23.917], [-7.288, 6.945, 23.917], [-2.211, 9.178, 26.274], [-6.028, 11.087, 26.274], [-4.12, 5.36, 26.274], [-7.937, 7.269, 26.274], [-4.425, 7.899, 26.274], [-8.243, 9.808, 26.274], [-2.516, 11.717, 26.274], [-6.334, 13.626, 26.274], [-0.302, 8.224, 27.699], [-4.12, 10.133, 27.699], [-2.211, 4.406, 27.699], [-6.028, 6.315, 27.699], [-2.516, 6.945, 27.699], [-6.334, 8.854, 27.699], [-0.607, 10.762, 27.699], [-4.425, 12.672, 27.699]]}, "notes_on_the_results": {"warnings": ["Ga(010) is a costly face of α-Ga (1.32 J/m², against 0.75 for (100) by the same method), so it overstates how strongly gallium can hold."], "why_null": "Values of contact_angle_degrees that aren't known to be sound are left out."}, "run_times": ["search of a film's placings with PET-MAD (123 atoms): 107 s on 16 vCPUs (Intel Xeon).", "r²SCAN+rVV10 relaxation of a slab, 5 runs (48 to 123 atoms): 48 to 236 s each on 16 vCPUs (AMD EPYC).", "r²SCAN+rVV10 relaxation of a joined cell (123 atoms): 620 s on 16 vCPUs (Intel Xeon).", "r²SCAN+rVV10 relaxation of a bare slab, 2 runs (75 atoms): 199 to 274 s each on 16 vCPUs (Intel Xeon).", "r²SCAN+rVV10 relaxation of a bare film in the DFT code, 2 runs (48 atoms): 137 to 142 s each on 16 vCPUs (AMD EPYC, Intel Xeon)."]}